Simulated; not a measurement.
{"formula": "SrRu4P3", "space_group": "P4/mmm", "property": "relaxed structure and formation energy", "method": {"name": "r²SCAN", "program": "dft", "known_error": "On compounds other than oxides and halides in our tests, it missed measured formation enthalpies by 0.06 eV per atom and volumes by 1.6% on average. Its competing phases and elements may have used any of our builds. Put on one zero, their energies agreed within 0.13 meV per atom in nine of ten, but about one magnetic run in fifty ended in another state."}, "notes": ["A learned potential took the relaxation's first steps, and DFT finished it. No distortion of lower symmetry was looked for, except any that an order of spins or orbitals brings, so the crystal may be unstable against one.", "The hull is built from a list of measured and predicted phases of these elements, in the same method. Most of those were relaxed by a learned potential and then loosely by DFT, which in a few left the potential's cell as it was.", "In our tests the cohesive energies of 22 transition metals missed by 0.4 eV per atom on average, and a compound carries its elements' errors in proportion.", "The states at the Fermi level are averaged over about 0.1 eV.", "A label such as P1 counts that element's sites, in the structure's order.", "The formation energy is relative to fcc Sr (ferromagnetic in r²SCAN, unlike the real metal; the moments lower that metal by about 8 meV per Sr atom), hcp Ru and black P (measured enthalpies usually start from red P or else from white P, which lies higher).", "Our list of phases has no other structure of this formula, so none was compared."], "structure": {"cell": {"a": 3.991, "c": 8.352}, "sites": [["Sr", "1a", 0, 0, 0], ["Ru", "4i", 0, 0.5, 0.3352], ["P", "1b", 0, 0, 0.5], ["P", "2h", 0.5, 0.5, 0.2035]], "relaxed_in": "r²SCAN", "before_relaxation": {"source": "a calculated one from the Alexandria database", "space_group": "P4/mmm", "cell": {"a": 4.019, "c": 8.335}, "sites": [["Sr", "1a", 0, 0, 0], ["Ru", "4i", 0, 0.5, 0.3333], ["P", "1b", 0, 0, 0.5], ["P", "2h", 0.5, 0.5, 0.1993]]}}, "values": {"formation_energy_eV_per_atom": -0.758, "energy_above_hull_meV_per_atom": 69, "cohesive_energy_eV_per_atom": 5.4, "band_gap_eV": 0.0, "states_at_fermi_level_per_eV_per_atom": 0.64, "unenhanced_sommerfeld_coefficient_mJ_per_K2_per_mol_of_atoms": 1.51, "density_g_per_cm3": 7.3, "volume_Å3_per_atom": 16.63, "magnetic_order": "none", "dimensions_of_bonding": 3, "is_polar": false, "nearest_neighbours_Å": {"Ru–P": 2.28, "Sr–P": 3.29}, "neighbours": {"Sr": "8 P at 3.29 Å [SrP₈ cube]", "Ru": "4 P (2 at 2.28 and 2 at 2.42 Å) and 5 Ru (1 at 2.75 and 4 at 2.82 Å) [RuP₄ tetrahedron, angles 106 to 122°]", "P1": "8 Ru at 2.42 Å", "P2": "4 Ru at 2.28 Å and 4 Sr at 3.29 Å"}, "shortest_distances_of_other_pairs_Å": {"Sr–Ru": 3.44, "Sr–Sr": 3.99}, "lowest_mixture_of_other_formulas": [{"formula": "SrRu2P2", "space_group": "I4/mmm", "share_of_atoms": 0.625, "formation_energy_eV_per_atom": -1.045, "structure_is_from": "the Materials Project"}, {"formula": "Ru3P2", "space_group": "P-3m1", "share_of_atoms": 0.312, "formation_energy_eV_per_atom": -0.557, "structure_is_from": "Alexandria"}, {"formula": "Ru", "share_of_atoms": 0.062}], "energy_above_that_mixture_meV_per_atom": 69}, "notes_on_the_results": {"notes": ["Through its 8 P, Sr shares faces with 4 Sr, edges with 4 Sr and 8 Ru, and corners with 16 Ru. Through its 4 P, Ru shares edges with 2 Sr and 5 Ru, and corners with 4 Sr and 10 Ru (Ru–P–Ru 109 to 180°).", "No lower state came from starting with parallel or opposed spins."]}, "run_times": {"relaxation_and_ground_state": ["The learned potential PET-MAD, first guess at the structure, which DFT may not use (8 atoms): 10 s on 4 vCPUs (Intel Xeon).", "r²SCAN single point, 10 runs (8 atoms): from 7 s (294 k-points, light settings) to 17 s (294 k-points, spin-polarised, light settings) on 4 vCPUs (AMD EPYC), summing to 2.0 min.", "r²SCAN single point, 2 runs (16 atoms, spin-polarised, light settings): 10 s (147 k-points) and 11 s (196 k-points) on 16 vCPUs (AMD EPYC).", "r²SCAN relaxation (8 atoms, 294 k-points, 5 steps): 14 s on 4 vCPUs (AMD EPYC).", "r²SCAN single point with band energies (8 atoms, 384 k-points, bands at 164 k-points): 14 s on 4 vCPUs (AMD EPYC).", "Together these used 16 vCPU-minutes."]}}